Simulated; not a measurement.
{"formula": "EuCu2Ga3", "space_group": "P6/mmm", "property": "orbital make-up of the electronic states", "method": {"name": "r²SCAN, with Löwdin's projections of the states", "program": "our DFT code", "known_error": "In our tests on 61 crystals, our DFT code and VASP agreed within 0.05 eV on a centre and 1 point on a share nine times in ten, but another choice of orbitals often changes a share by 10 to 60% of itself, and typically moves a centre by 0.1 eV, or by 0.3 for an early metal's d and 0.7 for a metal's p."}, "notes": ["Our DFT code projects the states on free atoms' orbitals, made orthogonal by Löwdin's method, and our own script averages over energy, so counts and shares are approximate.", "A shell's centre is the mean energy of the middle 80% of its filled states, over all its element's atoms, and its marks are the means around their 10% and 90% points. Its count includes its share of the bonds, so a formally empty shell has one too.", "Energies are from the Fermi level, and states are counted down to −12 eV, or −17 for Eu 5d, Ga 4s and Ga 4p. A shell may have gaps between its marks, so its centre is a mean and needn't be a level. Weight in a distant band can pull a mark far out, and the centre too.", "Densities of states are of both spins, and are converged to about 5%, except beside narrow peaks and in dips. Those at the Fermi level are averaged over about 0.1 eV, so beside a steep edge they take in its tail.", "The rest of the states lies in shells that aren't named, such as most elements' outer s, or in no orbital, as between the atoms. Most metals' empty p shells aren't projected on, so their neighbours' counts and shares take in part of that weight.", "The d shell of Eu is wide enough to take in part of the neighbours' states, so its weight in the filled states and at the Fermi level can be too high.", "These states are calculated without spin–orbit coupling, which would split Eu 4f.", "The remaining notes are on the crystal's structure and ground state.", "r²SCAN puts Eu's filled 4f levels too high, which narrows the gap of a compound of divalent Eu or closes it, and its volume can be 5% too small. It also binds trivalent Eu too weakly, by about 0.6 eV for each Eu atom beyond its usual error, in our test against measurement.", "r²SCAN can choose the wrong magnetic order in a metal."], "values": {"filled_shells": {"Eu 5d": {"electrons_per_atom": 1.9, "centre_eV": -3.05, "lower_mark_eV": -8.3, "upper_mark_eV": -0.5}, "Eu 4f": {"electrons_per_atom": 6.8, "centre_eV": -0.34, "lower_mark_eV": -0.5, "upper_mark_eV": -0.2}, "Cu 3d": {"electrons_per_atom": 9.7, "centre_eV": -3.53, "lower_mark_eV": -4.3, "upper_mark_eV": -2.6}, "Ga 4s": {"electrons_per_atom": 1.0, "centre_eV": -6.94, "lower_mark_eV": -10.1, "upper_mark_eV": -2.4}, "Ga 4p": {"electrons_per_atom": 2.4, "centre_eV": -3.52, "lower_mark_eV": -8.2, "upper_mark_eV": -0.7}}, "states_at_the_fermi_level_per_eV_per_atom": 0.39, "mean_states_per_eV_per_atom_in_ranges_from_the_fermi_level": {"−1.5 to 0 eV": 1.15, "−0.3 to 0 eV": 1.19, "0 to 0.3 eV": 0.3, "0 to 1.5 eV": 0.31}, "shares_at_the_fermi_level_percent": {"Eu 4f": 37, "Ga 4p": 31, "Eu 5d": 16, "Cu 3d": 7, "Ga 4s": 5, "the rest": 4}, "states_at_the_fermi_level_per_eV_per_atom_of_its_element": {"Eu 5d": 0.38, "Eu 4f": 0.86, "Cu 3d": 0.078, "Ga 4s": 0.038, "Ga 4p": 0.24}}, "structure": {"cell": {"a": 5.37, "c": 4.061}, "sites": [["Eu", "1a", 0, 0, 0], ["Cu", "2c", "1/3", "2/3", 0], ["Ga", "3g", 0.5, 0, 0.5]], "relaxed_in": "r²SCAN", "starting_structure": "a calculated one from the Open Quantum Materials Database"}, "ground_state": {"method": "r²SCAN", "program": "our DFT code", "energy_above_hull_meV_per_atom": 20, "magnetic_order": "antiferromagnetic"}, "notes_on_the_results": {"notes": ["Within 1.5 eV of the Fermi level the density of states, per eV and atom and averaged over about 0.1 eV, is highest (4.76) at −0.35 eV. It stays above half of that from −0.42 to −0.23 eV. Within 1.5 eV of the Fermi level it is lowest (0.25) at +0.35 eV."]}, "run_times": {"this_property": ["Our DFT code, r²SCAN single point with density of states (12 atoms, 320 k-points, 1,568-point k-mesh for the density of states, spin-polarised): 54 s on 16 vCPUs (Intel Xeon)."]}}